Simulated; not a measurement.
{"formula": "Zn2TaN3", "space_group": "Cmc2_1", "property": "lattice thermal conductivity", "of": {"temperature_K": 600}, "method": {"name": "the phonons' Boltzmann equation with three-phonon, four-phonon and isotope scattering, and wave-like tunnelling between branches, on forces from r²SCAN", "program": "The DFT code, phono3py 4.13 and FourPhonon 1.3, with our own scripts for the force constants", "known_error": "In our test of r²SCAN near 300 K on 44 crystals that are bonded in three dimensions, it lay typically 13% above single crystals' measured values and 50% above polycrystals', and one in ten was off by a factor of 2."}, "notes": ["The crystal is taken as perfectly ordered, and any mixing of its elements on one kind of site, as in a solid solution, would usually lower the conductivity, and greatly if their masses differ widely.", "The conductivity is a mean over directions, for the perfect lattice as it is at 0 K, whether or not that survives to this temperature.", "The force constants were fitted to the forces in 118 randomly displaced supercells, with Born charges found by perturbation theory with r²SCAN.", "The strongest bonds set the cubic forces' share, which says little of a loosely held atom.", "The carriers' medians are weighted by the heat that each mode carries, and that of the free path needn't be the product of the other two. These medians follow whichever modes still carry the heat, so more scattering can raise them.", "Branches are counted from the lowest at each wavevector.", "The phonons' mesh has 810 wavevectors, and a listed mode's share of the heat is that of all its equivalent wavevectors together. The modes nearest Γ also stand for the longer waves that the mesh misses, so their shares, and those of the lowest frequencies, depend on the mesh.", "Tunnelling between branches is in the conductivity, and is left out of the shares of the heat and of the medians.", "The grains' walls are taken to scatter every phonon. The values by axis within one grain have the bulk crystal's tunnelling.", "Wavevectors q are in the reciprocal axes of the conventional cell.", "The values leave out spin–orbit coupling.", "The remaining notes are on the crystal's structure and ground state.", "The gap in r²SCAN is typically 20 to 30% too narrow, by our tests."], "structure": {"cell": {"a": 9.798, "b": 5.733, "c": 5.376}, "sites": [["Zn", "8b", 0.1721, 0.1616, 0], ["Ta", "4a", 0, 0.3298, 0.4902], ["N", "4a", 0, 0.3462, 0.8588], ["N", "8b", 0.1596, 0.1699, 0.3776]], "relaxed_in": "r²SCAN", "starting_structure": "a calculated one from the Materials Project"}, "values": {"conductivity_W_per_m_K": 11, "conductivity_by_axis_W_per_m_K": {"a": 9.9, "b": 10, "c": 12}, "isotopically_pure_conductivity_W_per_m_K": 11, "conductivity_in_100_nm_grains_W_per_m_K": 6.5, "conductivity_by_axis_within_one_100_nm_grain_W_per_m_K": {"a": 6.0, "b": 6.1, "c": 7.3}, "frequency_below_which_heat_is_carried_in_100_nm_grains_cm-1": {"50%": 79, "90%": 170}, "percent_of_heat_by_the_lowest_three_branches_in_100_nm_grains": 67, "lattice_thermal_diffusivity_mm2_per_s": 3.5, "isochoric_heat_capacity_MJ_per_m3_K": 3.03, "heat_carriers": {"median_free_path_nm": 55, "median_speed_km_per_s": 2.6, "median_lifetime_ps": 18, "percent_of_heat_capacity_that_carries_half_the_heat": 1.2}, "frequency_below_which_heat_is_carried_cm-1": {"50%": 61, "90%": 146}, "percent_of_heat_by_frequency_cm-1": {"0 to 20": 8, "20 to 40": 21, "40 to 60": 20, "60 to 80": 19, "80 to 100": 11, "100 to 120": 5, "120 to 140": 5, "140 to 160": 4, "160 to 180": 2, "180 to 200": 2, "over 200": 4}, "percent_of_heat_by_branch": {"1": 30, "2": 29, "3": 20, "4": 2, "5": 2, "6": 1, "7 to 36": 15}, "modes_that_carry_the_most_heat": [{"branch": 3, "at": "q = (0, 1/9, 0)", "equivalent_wavevectors": 2, "frequency_cm-1": 36, "speed_km_per_s": 5.5, "lifetime_ps": 64, "percent_of_heat": 2.2}, {"branch": 3, "at": "q = (0, 0, 1/9)", "equivalent_wavevectors": 2, "frequency_cm-1": 40, "speed_km_per_s": 5.6, "lifetime_ps": 52, "percent_of_heat": 2.1}, {"branch": 2, "at": "q = (1/5, 1/9, 1/9)", "equivalent_wavevectors": 8, "frequency_cm-1": 33, "speed_km_per_s": 2.8, "lifetime_ps": 62, "percent_of_heat": 1.8}, {"branch": 2, "at": "q = (1/5, 1/9, 0)", "equivalent_wavevectors": 4, "frequency_cm-1": 27, "speed_km_per_s": 2.8, "lifetime_ps": 100, "percent_of_heat": 1.8}, {"branch": 3, "at": "q = (0, 1/9, 1/9)", "equivalent_wavevectors": 4, "frequency_cm-1": 50, "speed_km_per_s": 5.3, "lifetime_ps": 28, "percent_of_heat": 1.6}, {"branch": 1, "at": "q = (0, 0, 1/9)", "equivalent_wavevectors": 2, "frequency_cm-1": 18, "speed_km_per_s": 2.6, "lifetime_ps": 190, "percent_of_heat": 1.6}, {"branch": 3, "at": "q = (1/5, 1/9, 1/9)", "equivalent_wavevectors": 8, "frequency_cm-1": 61, "speed_km_per_s": 5.1, "lifetime_ps": 15, "percent_of_heat": 1.4}, {"branch": 1, "at": "q = (1/5, 0, 0)", "equivalent_wavevectors": 2, "frequency_cm-1": 18, "speed_km_per_s": 2.7, "lifetime_ps": 160, "percent_of_heat": 1.4}], "heat_capacity_weighted_anharmonic_linewidth_percent_of_frequency": 2.0, "cubic_forces_at_classical_thermal_displacements_percent_of_harmonic": 22, "four_phonon_percent_of_heat_carrying_phonons_scattering": 13, "tunnelling_percent_of_conductivity": 3}, "ground_state": {"method": "r²SCAN", "program": "dft", "energy_above_hull_meV_per_atom": 0, "magnetic_order": "none"}, "notes_on_the_results": {"notes": ["The conductivity would be 17% higher without four-phonon scattering, and unchanged in the relaxation-time approximation.", "Our own correction for the longest sound waves, which phono3py's mesh samples poorly, gives 11% of the conductivity.", "Tunnelling isn't calculated again for the mean values without four-phonon scattering, with one isotope of each element and in grains, but is held at 0.30 W/(m K).", "By the fitted force constants, the lowest optical mode at Γ is 96 cm⁻¹, moving the atoms mostly along a, with 46% of its kinetic energy on Ta and 46% on Zn; and the lowest mode of the waves that double the cell, at q = (0, 0, 1/2), is 72 cm⁻¹, moving the atoms mostly along a, with 48% of its kinetic energy on Ta and 42% on Zn.", "A separate calculation of its harmonic spectrum, by frozen waves, found no imaginary mode at its own wavevectors."]}, "run_times": {"this_property": ["Drawing of randomly displaced supercells: 1 s on 4 vCPUs (AMD EPYC).", "r²SCAN single point, 54 runs: from 15 s (36 atoms, 9 k-points) to 37 s (48 atoms, 2×2×2 k-mesh) on 4 vCPUs (AMD EPYC), summing to 21 min.", "r²SCAN single point, 68 runs: from 8 s (60 atoms, 6 k-points) to 18 s (60 atoms, 12 k-points) on 16 vCPUs, summing to 14 min.", "r²SCAN DFPT permittivity and Born charges with their ground state (12 atoms, 90 k-points, further k-points of its own for the field's response): 26 s on 4 vCPUs (Intel Xeon 6975P-C).", "phono3py and FourPhonon, phonon Boltzmann transport with three-phonon scattering and randomly sampled four-phonon processes, after a fit of force constants to given forces (12 atoms, 810 three-phonon q-points): 3.7 min on 16 vCPUs (Intel Xeon).", "Together these used 6.0 vCPU-hours."]}}